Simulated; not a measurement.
{"capacitor": "A film of wurtzite AlN (0001), 8 cation planes thick, at the polar bulk's lattice, between HfN(110) electrodes", "model": "It's a periodic stack at 0 K, which starts as one domain with abrupt, coherent interfaces, though the search may move their outermost anions. One slab of the electrode joins the film's top to the next image's bottom, which shorts the capacitor. The cell's area is 83.3 Å², each plane has 10 of the film's cations, and the electrodes are strained onto it. Unless a change is named, the film starts stoichiometric, in whole bilayers. Polarisation is counted from the flat, layered form's, so it points to the metal-polar face.", "method": "Plane-wave PAW DFT in VASP 6.6.1 at 520 eV, with 2 irreducible k-points, Gaussian smearing of 0.15 eV and no spin. For each face the learned potential PET-MAD proposed structures, from a basin-hopping search of the registry and the outermost atoms' places, at one orientation of the electrode. Where it found several low ones, they were ranked by three DFT steps each, in a film of 6 cation planes whose middle was held as in the bulk. The whole stack's atoms and its third cell vector were then relaxed in r²SCAN+rVV10, with PET-MAD proposing the steps. Every other method is a single point on that structure. A barrier is the distance from the Fermi level to the film's band edge, extrapolated to its outermost cations along the straight line of the electrostatic potential at its middle's atoms, whose slope is the field. In a polar (001) fluorite that line is fitted with a tail from each face, which falls to 31% a plane, so its field is the one that the middle would have without the faces' distortions. r²SCAN+rVV10's edges are those of a crystal that repeats the film's middle, on a Γ-centred mesh and without spin–orbit coupling. Each other method's edges are those, moved by its difference from r²SCAN+rVV10 in the bulk. r²SCAN+rVV10, PBEsol, LDA and RPBE, whose gaps are too small, are each self-consistent in the whole stack, as is TASK, whose gap is wider. The values with HSE06's edges keep r²SCAN+rVV10's potential and Fermi level in the stack. The polarisation is the Berry phase of the crystal that repeats the middle, and the displacement field adds the electrons' response to the film's field, by PBEsol's optical permittivity. A layer's offset is null where it lacks a fifth or more of the bulk's anions. A contact is a pair within 1.2 times the sum of its covalent radii, and isn't a bond where anions lie between two metals.", "known_errors": "These ideal interfaces miss our marks against measured ones, which are rough, oxidised and full of defects. Our 52 barriers with HSE06's edges are a mean of 0.6 eV (28%) off, counting three that we couldn't calculate as wholly wrong, and their changes between electrodes 0.47 eV (94%), with 71% of signs right. In GaN the Fermi level always came out too near the valence band, by up to 1.2 eV. In our own tests, HSE06 in the whole stack differed from its edges alone by a mean of 0.15 eV, and by up to 0.7 (25%). An electrode twice as thick moved two stacks' barriers by up to 0.07 eV (3%), and Quantum ESPRESSO matched VASP's PBEsol barriers to a mean of 0.01 eV (under 1%). The barriers' changes on switching also miss our mark. Eight are a mean of 0.7 eV (130%) from measured ones, which is worse than guessing no change. SrRuO₃'s screening length on BaTiO₃ is 2.1 and 3.4 times two measured ones. An electrode twice as thick moved two stacks' changes by 0.05 eV (14 and 10%). Faces of nearly the same energy can have very different barriers, and the search can miss a lower one. Between HfO₂, Hf₀.₅Zr₀.₅O₂ and ZrO₂ on one electrode, beyond the usual shift between those films, 30% of the barriers differed by over 0.25 eV (14% of their mean), and the worst by 2.5 eV, which can reverse the change on switching. So such a difference may come from the face that was found, and not from the film or electrode.", "numerical_checks": "The relaxation took 5 DFT points, and left a largest force of 0.022 eV/Å. A single point with spin kept some moments, but changed the energy by under 0.005 eV a cell, which is too little to tell whether the stack is magnetic. A finer k-mesh moves PBEsol's barriers by up to 0.078 eV (1.9% of its gap), and the voltage across the film from -0.999 to -1.058 V (by 6%).", "the_film's_bulk": {"lattice": "stress-free", "atoms_in_its_cell": 4, "that_cell's_r²SCAN+rVV10_edges_A": [3.101, 3.101, 4.968], "angles_deg": [90.0, 90.0, 120.0], "gaps_eV": {"r²SCAN+rVV10": 4.93, "PBEsol": 4.22, "LDA": 4.32, "RPBE": 4.34, "TASK": 6.01, "HSE06": 5.67}, "the_polar_phase's_r²SCAN+rVV10_polarisation_across_the_film_uC_per_cm2": 135.2, "its_PBEsol_optical_permittivity": 4.7}, "the_electrodes": {"crystal": "rock-salt HfN", "face": "HfN(110)", "r²SCAN+rVV10_bulk_a_b_c_A": [4.513, 4.513, 4.513], "principal_strains_to_fit_the_film_percent": [-0.8, -2.8], "atomic_planes": 6, "atoms_in_its_first_plane": {"N": 6, "Hf": 6}}, "on_switching": {"about": "The downward state is the upward one inverted. Each polarity has its own lowest interfaces, so these include any change in their bonding or registry, which a real electrode may not follow. The effective screening length is ε₀ times the barrier's change over the displacement field's, and is negative where that bonding outweighs the imperfect screening.", "either_electrode": {"electron_barrier_with_the_polarisation_pointing_away_less_towards_it_eV": {"r²SCAN+rVV10": 1.13, "PBEsol": 1.0, "LDA": 1.02, "RPBE": 1.02, "TASK": 1.25, "the_methods_agree_in_sign": "yes", "PBEsol_on_a_finer_k-mesh": 1.06}, "r²SCAN+rVV10_effective_screening_length_A": 0.039}}, "polarised_upwards": {"outcome": "It stays polar, with 97% of the bulk's polarisation across its middle.", "between_the_outermost_cation_planes_A": 17.49, "barriers_at_the_bottom_and_top_eV": {"HSE06's edges on r²SCAN+rVV10's line-up": {"for_electrons": [2.9, 1.77], "for_holes": [2.73, 3.87]}, "r²SCAN+rVV10": {"for_electrons": [2.81, 1.68], "for_holes": [2.09, 3.22]}, "PBEsol": {"for_electrons": [2.37, 1.37], "for_holes": [1.82, 2.82]}, "LDA": {"for_electrons": [2.48, 1.46], "for_holes": [1.8, 2.83]}, "RPBE": {"for_electrons": [2.43, 1.41], "for_holes": [1.87, 2.89]}, "TASK": {"for_electrons": [3.57, 2.32], "for_holes": [2.41, 3.66]}, "PBEsol_on_a_finer_k-mesh": {"for_electrons": [2.45, 1.39], "for_holes": [1.74, 2.8]}}, "upward_field_in_the_film_MV_per_cm": {"r²SCAN+rVV10": -6.5, "PBEsol": -5.7, "LDA": -5.8, "RPBE": -5.8, "TASK": -7.1}, "r²SCAN+rVV10_in_the_middle": {"upward_polarisation_of_its_structure_at_no_field_uC_per_cm2": 131.8, "upward_displacement_field_uC_per_cm2": 129.1, "strain_across_the_film_percent": -0.3}, "r²SCAN+rVV10_cation_planes_from_the_bottom": {"height_A": [0.0, 2.47, 4.95, 7.43, 9.9, 12.38, 14.84, 17.49], "cations'_offset_above_their_layer's_anions_A": [0.59, 0.56, 0.57, 0.57, 0.57, 0.57, 0.56, 0.59], "that_offset_in_the_bulk_A": [0.59, 0.59, 0.59, 0.59, 0.59, 0.59, 0.59, 0.59], "states_at_the_Fermi_level_per_eV_and_cation": [0.0034, 0.00023, 2.6e-05, 3.9e-06, 1.6e-05, 0.00017, 0.0018, 0.0097], "cations'_mean_Bader_charge_e": [2.39, 2.4, 2.4, 2.4, 2.4, 2.4, 2.39, 2.0]}, "r²SCAN+rVV10_interfaces": {"bottom": {"outermost_cations_to_the_electrode's_first_plane_A": 2.77, "that_plane's_buckling_A": 0.61, "outermost_non-metals'_heights_beyond_those_cations_A": {"N": [0.4, 0.43, 0.52, 0.53, 0.55, 0.58, 0.63, 0.65, 0.8, 0.84]}, "contacts_from_the_film_to_the_electrode": [{"pair": "N–Hf", "per_nm2": 13.2, "shortest_and_mean_A": [2.1, 2.37]}, {"pair": "Al–Hf", "per_nm2": 19.2, "shortest_and_mean_A": [2.72, 3.16]}], "Bader_charge_of_the_electrode's_nearer_half_e_per_nm2": 4.76, "outermost_non-metals'_mean_Bader_charges_e": {"N": -2.24}, "search": "PET-MAD relaxed 192 structures, and DFT tried 2. In J/m² over the chosen one they had 0.00, 0.12 in r²SCAN+rVV10, roughly, and 0.00, 0.03 on PET-MAD."}, "top": {"outermost_cations_to_the_electrode's_first_plane_A": 2.18, "that_plane's_buckling_A": 0.32, "outermost_non-metals'_heights_beyond_those_cations_A": {"N": [-0.77, -0.76, -0.76, -0.75, -0.74, -0.74, -0.67, -0.65, -0.6, 0.5]}, "contacts_from_the_film_to_the_electrode": [{"pair": "Al–N", "per_nm2": 4.8, "shortest_and_mean_A": [1.92, 1.97]}, {"pair": "N–Hf", "per_nm2": 4.8, "shortest_and_mean_A": [2.31, 2.61]}, {"pair": "Al–Hf", "per_nm2": 24.0, "shortest_and_mean_A": [2.73, 3.02]}], "the_film_is_reconstructed_here": "Its last bilayer has flipped over, with N outside its cations, and its outermost cations lie up to 1.6 Å from the bulk's sites.", "Bader_charge_of_the_electrode's_nearer_half_e_per_nm2": -1.8, "outermost_non-metals'_mean_Bader_charges_e": {"N": -2.39}, "search": "PET-MAD relaxed 192 structures, and DFT tried 4. In J/m² over the chosen one they had 0.14, 0.00, 0.06, 0.06 in r²SCAN+rVV10, roughly, and -0.02, 0.00, 0.00, 0.02 on PET-MAD."}}, "r²SCAN+rVV10_structure": {"formula": "N116Al80Hf36", "cell_A": [[0.0, 5.371, 0.0], [-15.503, 0.0, 0.0], [0.072, -2.019, 30.487]], "only_these_atoms_are_printed": "those from 0.7 Å inside the outermost cations' planes to 3.7 Å outside", "atoms_x_y_z_A": "N -9.92 4.00 -3.03; N -12.45 2.19 -3.01; N -7.29 0.33 -3.00; N -15.04 0.39 -2.97; N -2.09 3.94 -2.97; N -4.73 2.17 -2.96; Hf -11.12 0.45 -2.69; Hf -6.07 3.89 -2.67; Hf -0.79 2.16 -2.59; Hf -13.68 4.02 -2.49; Hf -3.45 0.39 -2.48; Hf -8.60 2.17 -2.42; N -15.44 3.49 -0.84; N -1.64 1.03 -0.80; N -10.84 0.87 -0.65; N -12.47 3.64 -0.63; N -6.18 3.70 -0.58; N -4.54 0.93 -0.55; N -9.22 3.52 -0.53; N -7.78 1.08 -0.52; N -13.94 0.84 -0.43; N -3.09 3.76 -0.40; Al -0.04 5.37 -0.20; Al -10.86 2.72 -0.10; Al -4.59 2.77 -0.06; Al -9.24 5.36 -0.05; Al -6.18 0.16 -0.05; Al -1.60 2.80 0.01; Al -13.94 2.61 0.02; Al -12.42 0.01 0.06; Al -7.69 2.79 0.16; Al -3.07 0.09 0.20; N -4.64 2.64 16.82; N -1.47 2.77 16.84; N -7.83 2.52 16.89; Al -15.36 3.70 17.29; Al -9.67 1.99 17.31; Al -6.28 3.47 17.33; Al -4.61 0.79 17.36; Al -1.59 0.95 17.41; Al -3.09 3.56 17.55; Al -7.56 0.71 17.59; Al -14.13 0.97 17.67; Al -12.53 3.33 17.68; Al -10.42 4.69 17.71; N -12.45 5.29 17.99; N -7.25 1.02 19.52; N -14.90 1.06 19.54; N -9.86 4.62 19.55; N -12.43 2.83 19.56; Hf -8.40 2.87 19.56; Hf -0.83 2.81 19.68; N -2.09 4.56 19.68; Hf -11.16 1.08 19.70; Hf -5.86 4.66 19.77; Hf -13.73 4.61 19.79; Hf -3.33 1.03 19.83; N -4.59 2.86 19.85; Hf -8.54 0.14 21.16; N -9.77 1.98 21.17"}}, "run_times": ["r²SCAN+rVV10 relaxation of the film's bulk crystal in VASP (4 atoms): 126 s on 32 vCPUs (AMD EPYC).", "r²SCAN+rVV10, PBEsol, LDA, RPBE, TASK band edges of the film's bulk crystal in VASP (4 atoms): 22 s on 32 vCPUs (AMD EPYC).", "HSE06 band edges of the film's bulk crystal in VASP (4 atoms): 49 s on 32 vCPUs (AMD EPYC).", "r²SCAN+rVV10 Berry phases and PBEsol optical permittivity of the film's bulk crystal in VASP (4 atoms): 206 s on 32 vCPUs (Intel Xeon).", "r²SCAN+rVV10 relaxation of an electrode's bulk crystal in VASP (8 atoms): 1,082 s on 16 vCPUs (AMD EPYC).", "search for an interface's structure with the learned potential PET-MAD, 2 runs (152 atoms): 729 to 861 s each on 32 vCPUs (AMD EPYC).", "first relaxation of a capacitor with the learned potential PET-MAD, 6 runs (192 to 232 atoms): 17 to 26 s each on 8 vCPUs (AMD EPYC).", "r²SCAN+rVV10 relaxation of a capacitor in VASP, with steps from PET-MAD, 6 runs (192 to 232 atoms): 1,801 to 3,238 s each on 32 vCPUs (AMD EPYC, Intel Xeon).", "r²SCAN+rVV10 single point of a capacitor in VASP, with Bader charges by critic2 (232 atoms): 1,223 s on 32 vCPUs (Intel Xeon).", "PBEsol, LDA, RPBE single points of a capacitor in VASP (232 atoms): 1,015 s on 32 vCPUs (AMD EPYC).", "PBEsol single point of a capacitor in VASP (232 atoms): 1,914 s on 32 vCPUs (Intel Xeon).", "r²SCAN+rVV10 single point of a capacitor with spin in VASP (232 atoms): 3,207 s on 32 vCPUs (AMD EPYC).", "TASK single point of a capacitor in VASP (232 atoms): 1,391 s on 32 vCPUs (AMD EPYC).", "r²SCAN+rVV10 band edges and Berry phase of a crystal that repeats the film's middle in VASP (4 atoms): 46 s on 32 vCPUs (AMD EPYC)."]}